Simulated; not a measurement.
{"formula": "AlN", "space_group": "F-43m", "property": "the optical frequencies, with the atoms that move in each", "method": {"name": "lattice dynamics at Γ, starting from the crystal as relaxed in BLYP", "program": "our DFT code", "run_in": "BLYP", "as_run": ["Our DFT code calculated the vibrations at Γ by perturbation theory in BLYP, for the relaxed crystal."], "in_general": "The harmonic frequencies at the zone centre of the primitive cell are calculated in the ground state's own method and magnetic order, for a metal or an insulator. They leave out the longitudinal shift, anharmonicity and the rest of the zone, so they can't show that a crystal is stable. Against 15 or more crystals' measurements, r²SCAN's and HSE06's highest frequency was typically 2 or 3% off, more if soft. Our DFT code gives the force constants, or VASP the forces on displaced atoms, from which our own scripts take them. The scripts impose the crystal's symmetry and the acoustic sum rule, and find the modes."}, "notes": ["Our DFT code calculated the vibrations at Γ by perturbation theory in BLYP, for the relaxed crystal."], "values": {"lowest_optical_vibration_at_Γ_in_cm⁻¹": 623, "highest_vibration_at_Γ_without_the_longitudinal_shift_in_cm⁻¹": 623}, "structure": {"cell": {"a": 4.425}, "sites": [["Al", "4a", 0, 0, 0], ["N", "4c", 0.25, 0.25, 0.25]], "relaxed_in": "BLYP", "starting_structure": "a calculated one from the Materials Cloud three-dimensional crystals database, as copied in the data set Massive Atomic Diversity"}, "notes_on_the_results": {"notes": ["Optical vibrations at Γ in cm⁻¹: 623 (×3). Its kinetic energy is 66% N and 34% Al. In a polar crystal these are the transverse frequencies.", "Each element's frequency in cm⁻¹, if one of its atoms moved in every primitive cell, all in step, with the other atoms held, as a root mean square over sites and directions: Al 364 and N 506. That leaves out the forces between an atom and its own copies, the nearest 3.1 Å away, so an atom that moved alone could be far faster. The root mean square of all the frequencies at Γ, with the three acoustic ones as zero, is 441 cm⁻¹."]}, "run_times": {"this_calculation": ["Our DFT code, BLYP DFPT Γ-point phonons with their ground state (2 atoms, 432 k-points): 1 s on 4 vCPUs (Intel Xeon)."]}}